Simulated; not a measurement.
{"formula": "TiW3Fe8", "space_group": "P3m1", "property": "magnetic ground state among collinear orders", "method": {"name": "r²SCAN", "program": "dft", "known_error": "On metals of V to Ni other than oxides and halides in our tests, it told rightly whether a magnet has a net moment or is an antiferromagnet in 82 of 96, made strong magnets' net moments 14% too large on average, and gave moments to 13 of 22 that have no magnetic order. Its competing phases and elements may have used any of our builds. Put on one zero, their energies agreed within 0.13 meV per atom in nine of ten, but about one magnetic run in fifty ended in another state."}, "notes": ["The moments are spins alone, and a site's is that within a sphere whose radius is about 0.4 of its atom's shortest bond.", "A label such as W1 counts that element's sites, in the structure's order.", "The values with spin–orbit coupling rest on a further run, with no atom moved and the spins started along c. All the others leave it out.", "The polarisation is averaged over about 0.1 eV.", "Moments that are too large can reverse the polarisation's sign, as they do in iron.", "r²SCAN puts the magnetic metals Cr, Fe and Co too low in energy beside many of their compounds, so one that has been made can seem unstable, most of all where that element is among its competing phases.", "In our tests r²SCAN made most magnetic metals' net moments too large, a few by over half. A weak moment can be several times too large, and even a large one may not be real."], "caution": "Some of these results are doubtful; see the notes after them.", "values": {"magnetic_order": "ferromagnetic", "kind_of_order_is_decided_in_this_method": true, "net_moment_μB_per_formula_unit": 19.58, "magnetisation_T": 1.47, "site_moments_μB": {"Ti": -0.4, "W1": 0.06, "W2": 0.16, "W3": 0.05, "Fe1": 2.68, "Fe2": 2.56, "Fe3": 2.55, "Fe4": 2.58}, "spin_polarisation_at_fermi_level_percent": 39, "with_spin_orbit": {"sizes_of_spin_moments_μB": {"Ti": 0.41, "W": {"from": 0.04, "to": 0.15}, "Fe": {"from": 2.55, "to": 2.68}}, "net_spin_moment_μB_per_formula_unit": 19.49}, "without_it_on_the_same_k_points": {"sizes_of_spin_moments_μB": {"Ti": 0.38, "W": 0.1, "Fe": {"from": 2.56, "to": 2.7}}, "net_spin_moment_μB_per_formula_unit": 19.66}, "list_of_orders": [{"order": "parallel spins", "energy_meV_per_magnetic_atom": 0}, {"order": "spins opposed in all of the Fe2–Fe4 pairs at 2.40 Å, none of the Fe1–Fe3 pairs at 2.41 Å, none of the Fe2–Fe3 pairs at 2.41 Å and none of the Fe1–Fe4 pairs at 2.42 Å", "energy_meV_per_magnetic_atom": 20}, {"order": "spins opposed in none of the Fe2–Fe4 pairs at 2.40 Å, none of the Fe1–Fe3 pairs at 2.41 Å, none of the Fe2–Fe3 pairs at 2.41 Å and all of the Fe1–Fe4 pairs at 2.42 Å", "energy_meV_per_magnetic_atom": 22}]}, "structure": {"cell": {"a": 4.795, "c": 7.812}, "sites": [["Ti", "1a", 0, 0, 0], ["W", "1a", 0, 0, 0.3854], ["W", "1b", "1/3", "2/3", 0.4985], ["W", "1b", "1/3", "2/3", 0.8729], ["Fe", "1c", "2/3", "1/3", 0.4378], ["Fe", "1c", "2/3", "1/3", 0.9375], ["Fe", "3d", 0.4971, 0.5029, 0.1878], ["Fe", "3d", 0.8362, 0.1638, 0.6891]], "relaxed_in": "r²SCAN", "starting_structure": "a calculated one from the Alexandria database"}, "ground_state": {"method": "r²SCAN", "program": "dft", "energy_above_hull_meV_per_atom": 132}, "notes_on_the_results": {"notes": ["By their coarse meshes of k-points, the list's energies can be several meV off.", "The opposed moments on Ti are too small to count in the order's name, and over 0.5 μB they would make it ferrimagnetic.", "This is the lowest state found from 20 collinear starts. The list's distances and energies, per Fe, are from rougher runs with fewer k-points, on the structure relaxed from parallel spins. With the two compared states relaxed and with the full k-points, the best other state lies 15.5 meV per Fe higher. The list leaves out further states, from +26 up."]}}